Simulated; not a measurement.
{"formula": "Cs2KCdF5", "space_group": "Immm", "property": "relaxed structure and formation energy", "method": {"name": "r²SCAN", "program": "dft", "known_error": "On oxides and halides in our tests, it missed measured formation enthalpies by 0.07 eV per atom and volumes by 1% on average. Its competing phases and elements may have used any of our builds. Put on one zero, their energies agreed within 0.13 meV per atom in nine of ten, but about one magnetic run in fifty ended in another state."}, "notes": ["A learned potential took the relaxation's first steps, and DFT finished it. No distortion of lower symmetry was looked for, except any that an order of spins or orbitals brings, so the crystal may be unstable against one.", "The hull is built from a list of measured and predicted phases of these elements, in the same method. Most of those were relaxed by a learned potential and then loosely by DFT, which in a few left the potential's cell as it was.", "A label such as F1 counts that element's sites, in the structure's order.", "The formation energy is relative to bcc Cs, bcc K, hcp Cd and F₂ molecules.", "Our list of phases has no other structure of this formula, so none was compared.", "The gap of a halide in r²SCAN is typically 25 to 35% too narrow, by our tests."], "values": {"formation_energy_eV_per_atom": -2.735, "energy_above_hull_meV_per_atom": 81, "cohesive_energy_eV_per_atom": 3.59, "band_gap_eV": 4.9, "gap_is_direct": false, "least_direct_gap_eV": 5.1, "density_g_per_cm3": 4.37, "volume_Å3_per_atom": 21.64, "magnetic_order": "none", "dimensions_of_bonding": 3, "is_polar": false, "nearest_neighbours_Å": {"Cd–F": 2.18, "Cs–F": 2.92, "K–F": 3.15}, "neighbours": {"Cs": "7 F (2 at 2.92, 1 at 2.96 and 4 at 3.03 Å)", "K": "10 F (8 at 3.15 and 2 at 3.20 Å)", "Cd": "6 F (2 at 2.18 and 4 at 2.24 Å) [CdF₆ octahedron]", "F1": "2 Cd at 2.18 Å (180° apart), 2 Cs at 2.96 Å and 2 K at 3.20 Å", "F2": "1 Cd at 2.24 Å, 3 Cs (1 at 2.92 and 2 at 3.03 Å) and 2 K at 3.15 Å"}, "shortest_distances_of_other_pairs_Å": {"Cs–Cd": 3.68, "K–Cd": 3.87}, "lowest_mixture_of_other_formulas": [{"formula": "Cs2CdF4", "space_group": "I4/mmm", "share_of_atoms": 0.778, "formation_energy_eV_per_atom": -2.783, "structure_is_by_analogy": true}, {"formula": "KF", "space_group": "Fm-3m", "share_of_atoms": 0.222, "formation_energy_eV_per_atom": -2.929, "structure_is_from": "the Materials Project"}], "energy_above_that_mixture_meV_per_atom": 81}, "structure": {"cell": {"a": 4.363, "b": 6.397, "c": 13.954}, "sites": [["Cs", "4i", 0, 0, 0.2876], ["K", "2b", 0, 0.5, 0.5], ["Cd", "2d", 0.5, 0, 0.5], ["F", "2c", 0.5, 0.5, 0], ["F", "8l", 0, 0.2529, 0.1137]], "relaxed_in": "r²SCAN", "before_relaxation": {"source": "a calculated one from the Alexandria database", "space_group": "Immm", "cell": {"a": 4.443, "b": 6.578, "c": 14.077}, "sites": [["Cs", "4i", 0, 0, 0.2868], ["K", "2b", 0, 0.5, 0.5], ["Cd", "2d", 0.5, 0, 0.5], ["F", "2c", 0.5, 0.5, 0], ["F", "8l", 0, 0.2558, 0.1152]]}}, "notes_on_the_results": {"notes": ["Through its 6 F, Cd shares corners with 2 Cd (Cd–F–Cd 180°). That count leaves out Cs and K.", "No moments survive from a start with parallel spins.", "The band gap is indirect, from the zone-boundary point k = (0.5, 0.5, 0.5) to Γ. The least direct gap lies at Γ. Here k is in the reciprocal axes of the conventional cell."]}, "run_times": {"relaxation_and_ground_state": ["The learned potential PET-MAD, first guess at the structure, which DFT may not use (9 atoms): 14 s on 4 vCPUs (AMD EPYC).", "r²SCAN single point, 2 runs (9 atoms): 10 s (48 k-points, spin-polarised) and 11 s (192 k-points) on 4 vCPUs (Intel Xeon).", "r²SCAN relaxation (9 atoms, 48 k-points, 5 steps): 11 s on 4 vCPUs (Intel Xeon).", "r²SCAN single point with band energies, 2 runs (9 atoms, 48 k-points): 12 s (bands at 78 k-points) and 12 s (bands at 22 k-points) on 4 vCPUs (Intel Xeon).", "Together these used 4.7 vCPU-minutes."]}}